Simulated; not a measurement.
{"series": "Core levels after a step on Si₀.₅Ge₀.₅(100), with OH on each dimer's Si and H on its Ge, on alternate sides of the row: MCl₄ binds at O–H and loses Cl as HCl", "what_changes": "the central atom M", "about": "These values are gathered from the members' own records, and the series may have further members that aren't given here. A pair of members is compared in the methods that have both. The methods disagree on it if two put it in opposite orders, each by more than any stated margin, and it's otherwise too close to tell if one is within that margin. Signs are counted likewise. A percentage is null where the mean size is within the margin. Agreement between methods doesn't show that they're right.", "quantities": [{"quantity": "Cl 2p3/2 binding energy from the clean face's vacuum level, in eV", "methods_and_checks": ["Plane-wave PAW DFT in VASP 6.6.1, as the difference of total energies with and without a core hole, corrected on a surface for the hole's periodic images. Each functional takes the same structure, which r²SCAN+rVV10 in our DFT code relaxed, mostly from a learned potential's proposal. Each element's binding energies are tied to one measured line, so the functionals' agreement on their size shows little, and it's their changes between members that test them. The runs have a frozen core, and on our test molecules r²SCAN's 2p shifts of Al, Si, P and S were on average 6 to 7% larger than all-electron PySCF's, by up to 0.6 eV, and some metals' were off by as large a share or more. A small shift whose initial- and final-state parts nearly cancel can be off by a larger one. A member with unlike atoms of an element gives the sort that its note names. Unless the quantity names an element, that atom can be of another element from one member to the next, as the one that binds comes first. Outside metals each face has its own zero, its vacuum level, so a change of binding energy between faces includes that of their potentials, and spectra wouldn't show it as it stands. Members can differ in their site and coverage, and their own records have the known errors."], "members": [{"member": "Hf", "note": "2p3/2 of Cl in Cl3Hf, bonded to Hf; its sort is unchecked against measurements", "r²SCAN": 204.45, "HSE06": 204.5, "PBEsol": 204.42}, {"member": "Ti", "note": "2p3/2 of Cl in Cl3Ti, bonded to Ti; its own record has a doubt; its sort is unchecked against measurements. Its energy was slow to settle, probably as electrons drifted into a level that the hole pulls down, so every functional's value may include some or all of that transfer.", "r²SCAN": 203.86, "HSE06": 203.99, "PBEsol": 203.8}], "agreement": {"margin": 0.1, "all methods": {"on_each_member's_sign": {"agree": 2, "disagree": 0}, "on_each_pair's_order": {"agree": 1, "disagree": 0}}, "HSE06 against r²SCAN": {"on_each_member's_sign": {"agree": 2, "disagree": 0}, "on_each_pair's_order": {"agree": 1, "disagree": 0}, "mean_difference": 0.09, "mean_absolute_difference_as_percent_of_the_mean_size": 0.0, "mean_absolute_difference_in_changes_between_members_as_percent_of_their_mean_size": 13.6}, "PBEsol against r²SCAN": {"on_each_member's_sign": {"agree": 2, "disagree": 0}, "on_each_pair's_order": {"agree": 1, "disagree": 0}, "mean_difference": -0.045, "mean_absolute_difference_as_percent_of_the_mean_size": 0.0, "mean_absolute_difference_in_changes_between_members_as_percent_of_their_mean_size": 5.1}}}]}